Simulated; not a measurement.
{"formula": "K2In2Te3", "space_group": "C2/m", "property": "orbital make-up of the electronic states", "method": {"name": "r²SCAN+rVV10, with Löwdin's projections of the states", "program": "our DFT code", "known_error": "In our tests on 61 crystals, our DFT code and VASP agreed within 0.05 eV on a centre and 1 point on a share nine times in ten, but another choice of orbitals often changes a share by 10 to 60% of itself, and typically moves a centre by 0.1 eV, or by 0.3 for an early metal's d and 0.7 for a metal's p."}, "notes": ["Our DFT code projects the states on free atoms' orbitals, made orthogonal by Löwdin's method, and our own script averages over energy, so counts and shares are approximate.", "A shell's centre is the mean energy of the middle 80% of its filled states, over all its element's atoms, and its marks are the means around their 10% and 90% points. Its count includes its share of the bonds, so a formally empty shell has one too.", "Energies are from the valence-band top, and states are counted down to −17 eV. A shell may have gaps between its marks, so its centre is a mean and needn't be a level. Weight in a distant band can pull a mark far out, and the centre too.", "The shares of the highest filled and the lowest empty state are means over any states that are degenerate with them. Those within 0.3 eV can differ, since a flatter band nearby can outweigh that state.", "The rest of the states lies in shells that aren't named, such as most elements' outer s, or in no orbital, as between the atoms. Most metals' empty p shells aren't projected on, so their neighbours' counts and shares take in part of that weight.", "These states are calculated without spin–orbit coupling, which would split In 5p and Te 5p.", "The remaining notes are on the crystal's structure and ground state.", "The gap in r²SCAN+rVV10 is typically 20 to 30% too narrow, by our tests."], "values": {"filled_shells": {"K 3p": {"electrons_per_atom": 6.0, "centre_eV": -14.05, "lower_mark_eV": -14.1, "upper_mark_eV": -13.9}, "In 5s": {"electrons_per_atom": 1.2, "centre_eV": -5.47, "lower_mark_eV": -9.5, "upper_mark_eV": -2.6}, "In 5p": {"electrons_per_atom": 1.8, "centre_eV": null, "lower_mark_eV": null, "upper_mark_eV": -1.0}, "Te 5s": {"electrons_per_atom": 1.7, "centre_eV": -10.51, "lower_mark_eV": -11.0, "upper_mark_eV": -8.4}, "Te 5p": {"electrons_per_atom": 4.7, "centre_eV": -1.81, "lower_mark_eV": -4.0, "upper_mark_eV": -0.7}}, "shares_within_0.3_eV_of_the_valence_band_top_percent": {"Te 5p": 71, "In 5p": 16, "In 5s": 8, "the rest": 5}, "shares_within_0.3_eV_of_the_conduction_band_bottom_percent": {"Te 5p": 35, "In 5s": 34, "Te 5s": 13, "In 5p": 5, "the rest": 13}, "shares_of_the_highest_filled_state_percent": {"Te 5p": 76, "In 5s": 12, "In 5p": 10, "the rest": 3}, "shares_of_the_lowest_empty_state_percent": {"In 5s": 34, "Te 5p": 29, "Te 5s": 17, "In 5p": 4, "the rest": 17}}, "structure": {"cell": {"a": 7.885, "b": 13.646, "c": 10.042, "beta": 105.11}, "sites": [["K", "2a", 0, 0, 0], ["K", "2d", 0, 0.5, 0.5], ["K", "4g", 0, 0.3356, 0], ["In", "8j", 0.0472, 0.1671, 0.6427], ["Te", "4i", 0.2511, 0, 0.7571], ["Te", "8j", 0.2462, 0.1672, 0.2408]], "relaxed_in": "r²SCAN+rVV10", "starting_structure": "a calculated one, made by putting other elements into a structure from the Materials Project or the Crystallography Open Database and relaxing it with the learned potential PET-OMat"}, "ground_state": {"method": "r²SCAN+rVV10", "program": "our DFT code", "energy_above_hull_meV_per_atom": 0, "magnetic_order": "none"}, "notes_on_the_results": {"notes": ["Part of In 5p lies far down, among the s bands, which pull its lower mark down to −10.5 eV, and can pull its centre too, which comes out at −3.52 eV, so neither is given as a value.", "The highest energy at which K 3p holds most of the states is −13.81 eV, and the next band begins 2.55 eV above that."]}, "run_times": {"this_property": ["Our DFT code, r²SCAN+rVV10 single point with density of states (14 atoms, 48 k-points, 486-point k-mesh for the density of states): 39 s on 16 vCPUs (AMD EPYC)."]}}